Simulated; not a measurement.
{"formula": "Ti4NbC4", "space_group": "I4/m", "property": "phonon spectrum", "method": {"name": "harmonic phonons by finite displacements in r²SCAN", "program": "The DFT code for the forces and phonopy 4.13 for the interpolation, with our own scripts for the force constants and sums", "known_error": "In our tests on crystals that r²SCAN makes metals without moments, the entropy at 298 K was typically 2% from the measured one and at worst 13% too low (13 crystals), the highest optical frequency at Γ, without any longitudinal shift, typically 4% and at worst 14% (14), and the zone's boundary wasn't tested."}, "notes": ["The force constants are from frozen waves at 8 distinct wavevectors, on a superlattice that is at least 13 Å across.", "The electrons are smeared by 0.15 eV, which weakens any anomaly that comes from the Fermi surface.", "The sums over the modes are given whether or not the crystal survives to each temperature, and leave out anharmonicity, thermal expansion and the electrons' part.", "The k-points can move a metal's low modes far: in our tests a denser mesh raised one by half in one metal, and made a large imaginary one real in another.", "An instability that the Fermi surface causes between the calculated wavevectors could be missed, as could a weak one to a uniform strain.", "The Debye temperature is that of a Debye spectrum with the same mean frequency, and can lie far from the usual one, which rests on the sound waves.", "The dispersion's lines are in the reciprocal axes of the conventional cell, and run from Γ up to the wave that doubles the primitive cell. A point with * is interpolated, which is least sure for the lowest branches, and can make a real mode imaginary.", "Wavevectors q are in the reciprocal axes of the conventional cell. After ≡ comes the shortest equivalent one."], "values": {"has_imaginary_modes": false, "highest_frequency_cm-1": 699, "optical_frequencies_at_gamma_cm-1": [177, 247, 247, 287, 302, 302, 312, 315, 347, 350, 350, 354, 559, 559, 571, 576, 582, 582, 599, 603, 624, 624, 646, 672], "frequencies_at_zone_boundary_cm-1": {"q = (1/2, 0, 1/2)": [86, 177, 183, 238, 242, 245, 262, 273, 282, 282, 305, 337, 352, 375, 394, 538, 545, 556, 576, 582, 599, 600, 603, 641, 649, 664, 695], "q = (0, 0, 1) ≡ (1, 0, 0)": [131, 193, 193, 229, 232, 232, 237, 248, 272, 272, 327, 332, 333, 333, 349, 550, 550, 551, 551, 576, 576, 583, 589, 602, 602, 625, 650], "q = (1/2, 1/2, 0)": [138, 154, 158, 171, 203, 245, 261, 266, 304, 304, 312, 331, 331, 337, 361, 535, 556, 557, 568, 576, 581, 584, 589, 595, 618, 650, 653]}, "dispersion_cm-1": {"(ζ, 0, 0)": {"ζ = 0": [0, 0, 0, 177, 247, 247, 287, 302, 302, 312, 315, 347, 350, 350, 354, 559, 559, 571, 576, 582, 582, 599, 603, 624, 624, 646, 672], "ζ = 1/2*": [110, 127, 171, 177, 223, 236, 261, 276, 292, 305, 322, 332, 337, 338, 353, 538, 547, 562, 569, 574, 581, 590, 591, 603, 623, 636, 661], "ζ = 1": [131, 193, 193, 229, 232, 232, 237, 248, 272, 272, 327, 332, 333, 333, 349, 550, 550, 551, 551, 576, 576, 583, 589, 602, 602, 625, 650]}, "(ζ, ζ, 0)": {"ζ = 0": [0, 0, 0, 177, 247, 247, 287, 302, 302, 312, 315, 347, 350, 350, 354, 559, 559, 571, 576, 582, 582, 599, 603, 624, 624, 646, 672], "ζ = 1/4*": [82, 92, 138, 171, 219, 248, 271, 283, 307, 312, 324, 327, 339, 344, 358, 550, 556, 564, 569, 569, 582, 583, 596, 611, 639, 643, 663], "ζ = 1/2": [138, 154, 158, 171, 203, 245, 261, 266, 304, 304, 312, 331, 331, 337, 361, 535, 556, 557, 568, 576, 581, 584, 589, 595, 618, 650, 653]}, "(0, 0, ζ)": {"ζ = 0": [0, 0, 0, 177, 247, 247, 287, 302, 302, 312, 315, 347, 350, 350, 354, 559, 559, 571, 576, 582, 582, 599, 603, 624, 624, 646, 672], "ζ = 1/2*": [94, 175, 175, 243, 243, 261, 267, 267, 274, 283, 297, 332, 376, 376, 394, 546, 546, 558, 569, 578, 592, 592, 595, 663, 663, 663, 699], "ζ = 1": [131, 193, 193, 229, 232, 232, 237, 248, 272, 272, 327, 332, 333, 333, 349, 550, 550, 551, 551, 576, 576, 583, 589, 602, 602, 625, 650]}}, "density_of_states": {"bin_width_cm-1": 40, "percent_of_modes": [0, 0, 3, 3, 6, 5, 12, 11, 10, 5, 0, 0, 0, 11, 17, 8, 7, 1]}, "mean_frequency_cm-1": 412, "mean_frequency_by_element_cm-1": {"Ti": 298, "Nb": 188, "C": 582}, "debye_temperature_of_the_mean_frequency_K": 790, "widest_gap_cm-1": 137, "branch_groups": [{"branches": 15, "range_cm-1": [0, 396], "kinetic_energy_percent": {"Ti": 77, "Nb": 20}}, {"branches": 12, "range_cm-1": [533, 699], "kinetic_energy_percent": {"C": 96}}], "zero_point_energy_meV_per_atom": 76.6, "vibrational_free_energy_meV_per_atom": {"50 K": 77, "100 K": 76, "200 K": 70, "298 K": 58, "600 K": -12, "1000 K": -161}, "vibrational_entropy_J_per_K_mol_atoms": {"50 K": 0.4, "100 K": 2.4, "200 K": 8.6, "298 K": 14.8, "600 K": 29.3, "1000 K": 41.3}, "isochoric_heat_capacity_J_per_K_mol_atoms": {"50 K": 1.2, "100 K": 5.3, "200 K": 13.1, "298 K": 17.8, "600 K": 22.7, "1000 K": 24.1}, "isochoric_specific_heat_at_298_K_J_per_g_K": 0.483, "mean_on_site_force_constant_N_per_m": {"Ti": 271, "Nb": 235, "C": 245}, "rms_displacement_along_one_axis_at_298_K_Å": {"Ti": 0.052, "Nb": 0.062, "C": 0.059}, "rms_displacement_along_one_axis_at_0_K_Å": {"Ti": 0.036, "Nb": 0.034, "C": 0.051}, "rms_displacement_by_axis_at_298_K_Å": {"Ti": {"c": 0.051, "perpendicular to c": 0.052}, "Nb": {"c": 0.082, "perpendicular to c": 0.049}, "C": {"c": 0.059, "perpendicular to c": 0.059}}}, "structure": {"cell": {"a": 6.932, "c": 4.303}, "sites": [["Ti", "8h", 0.1848, 0.3889, 0], ["Nb", "2a", 0, 0, 0], ["C", "8h", 0.099, 0.7005, 0]], "relaxed_in": "r²SCAN", "starting_structure": "a calculated one from the Alexandria database"}, "ground_state": {"method": "r²SCAN", "program": "dft", "energy_above_hull_meV_per_atom": 41, "magnetic_order": "none"}, "notes_on_the_results": {"notes": ["The zone's boundary is listed only where a wave doubles the cell. The softest mode there has 97% of its kinetic energy on Nb, and moves the atoms mostly along c. Nb moves furthest."]}, "run_times": {"this_property": ["r²SCAN single point (9 atoms, 864 k-points): 17 s on 4 vCPUs (Intel Xeon).", "r²SCAN single point, 73 runs: from 18 s (9 atoms, 864 k-points) to 3.0 min (54 atoms, 144 k-points) on 16 vCPUs, summing to 97 min.", "phonopy, phonon spectrum and thermal properties from given force constants (9 atoms): 2 s on 4 vCPUs (AMD EPYC).", "phonopy, phonon density of states from given force constants (9 atoms): 2 s on 4 vCPUs (AMD EPYC).", "phonopy, phonon dispersion from given force constants (9 atoms): 1 s on 4 vCPUs (AMD EPYC).", "Together these used 26 vCPU-hours."]}}